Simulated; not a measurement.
{"material": "Be(0001) on CoSi₂(111) (fluorite structure)", "family": "metal films on silicides and a germanide", "design": {"metal": "Be(0001)", "substrate": "CoSi2(111)"}, "interface": "Be(0001) on CoSi₂(111) (fluorite structure)", "metal_structure": "hcp", "model": "A clean film on a clean face, at 0 K. It is strained to a common cell with at least six of its atoms to a layer, and never to a smaller one or a multiple of that, even where the two lattices match, so it usually meets the face at many different sites. The work of adhesion is the work to part them, or twice the metal's surface energy if that is less. The contact angle follows from it by the Young–Dupré equation.", "method": "r²SCAN+rVV10 with PAW at 450 eV, in the DFT code. The learned potential PET-MAD searched for the face's reconstruction and the film's placing, and DFT relaxed the lowest that it found, with the ceramic's lower half held and the film's outer layers rigid. There is no dipole correction. Each material's crystal and surface energy, and an insulator's band edges, were calculated once beforehand, and aren't among this design's timed runs.", "check_against_measurements": {"summary": "No measurement of wetting was found for these crystals, so the values are unchecked. On insulating oxides and halides, the same method's changes were 0.73 J/m² off, against 0.84 for predicting none.", "properties": {}}, "work_of_adhesion_J_per_m2": 2.81, "work_to_part_J_per_m2": 2.81, "work_to_part_before_sides_relax_J_per_m2": 3.2, "work_to_part_by_PET_MAD_J_per_m2": 1.82, "given_back_as_sides_relax_J_per_m2": {"film": 0.13, "ceramic": 0.26}, "contact_angle_degrees": 66, "metal_surface_energy_J_per_m2": 1.99, "ceramic_surface_energy_mean_of_both_faces_J_per_m2": 1.98, "first_layer_above_highest_ceramic_atom_angstrom": 1.85, "first_layer_to_nearest_ceramic_atom": {"Be–Si": {"least_angstrom": 2.17, "mean_angstrom": 2.32, "film_atoms": 19, "film_atoms_near_the_least": 18, "near_means_within_angstrom": 0.35}, "Be–Co": {"least_angstrom": 2.42, "mean_angstrom": 2.63, "film_atoms": 19, "film_atoms_near_the_least": 16, "near_means_within_angstrom": 0.35}}, "in_the_top_angstrom_of_a_cell_of_the_bare_face": "1 Si and 1 Co", "area_angstrom2": 85.4, "film_principal_strains": [0.008, 0.008], "angle_as_laid_between_film_shortest_in_plane_bond_and_face_shortest_repeat_degrees": 17.5, "k_mesh": [3, 3, 1], "crystals": ["CoSi₂ is indexed in Fm-3m, with a = 5.308 Å, as DFT relaxed it. It started from the Crystallography Open Database's entry 1008148, which PET-MAD relaxed first."], "structure_relaxed_by_PET_MAD": {"cell_angstrom": [[-1.877, 9.751, 0.0], [-7.506, -6.501, 0.0], [0.0, 0.0, 25.577]], "elements": ["Si", "Si", "Si", "Si", "Si", "Si", "Si", "Co", "Co", "Co", "Co", "Co", "Co", "Co", "Si", "Si", "Si", "Si", "Si", "Si", "Si", "Si", "Si", "Si", "Si", "Si", "Si", "Si", "Co", "Co", "Co", "Co", "Co", "Co", "Co", "Si", "Si", "Si", "Si", "Si", "Si", "Si", "Si", "Si", "Si", "Si", "Si", "Si", "Si", "Co", "Co", "Co", "Co", "Co", "Co", "Co", "Si", "Si", "Si", "Si", "Si", "Si", "Si", "Be", "Be", "Be", "Be", "Be", "Be", "Be", "Be", "Be", "Be", "Be", "Be", "Be", "Be", "Be", "Be", "Be", "Be", "Be", "Be", "Be", "Be", "Be", "Be", "Be", "Be", "Be", "Be", "Be", "Be", "Be", "Be", "Be", "Be", "Be", "Be", "Be", "Be", "Be", "Be", "Be", "Be", "Be", "Be", "Be", "Be", "Be", "Be", "Be", "Be", "Be", "Be", "Be", "Be", "Be", "Be", "Be", "Be", "Be", "Be", "Be", "Be", "Be", "Be", "Be", "Be", "Be", "Be", "Be", "Be", "Be", "Be", "Be", "Be", "Be", "Be"], "positions_angstrom": [[-3.748, 2.173, 5.5], [-1.872, 5.423, 5.5], [-7.501, 2.173, 5.5], [-1.872, -1.078, 5.5], [-7.501, -4.328, 5.5], [-5.625, -1.078, 5.5], [-5.625, 5.423, 5.5], [-5.623, 1.09, 6.154], [-3.746, 4.341, 6.154], [-1.869, 7.591, 6.154], [-3.746, -2.16, 6.154], [-1.869, 1.09, 6.154], [-7.499, -2.16, 6.154], [-7.499, 4.341, 6.154], [-7.498, 0.007, 6.939], [-5.622, 3.257, 6.939], [-3.745, 6.508, 6.939], [-5.622, -3.243, 6.939], [-3.745, 0.007, 6.939], [-1.869, 3.257, 6.939], [-7.498, -6.494, 6.939], [-5.63, 1.084, 8.44], [-3.753, 4.334, 8.44], [-1.876, 7.584, 8.44], [-3.753, -2.167, 8.44], [-1.876, 1.084, 8.44], [-7.506, -2.167, 8.44], [-7.506, 4.334, 8.44], [-7.506, 0.0, 9.237], [-5.63, 3.25, 9.237], [-3.753, 6.501, 9.237], [-5.63, -3.25, 9.237], [-3.753, 0.0, 9.237], [-1.877, 3.25, 9.237], [0.0, 0.0, 9.237], [-3.766, 2.158, 9.988], [-1.867, 5.419, 9.986], [-7.506, 2.186, 9.988], [-1.876, -1.082, 9.813], [-7.509, -4.326, 9.986], [-5.632, -1.09, 9.986], [-5.612, 5.411, 9.989], [-7.503, 0.028, 11.513], [-5.626, 3.247, 11.497], [-3.7, 6.448, 11.467], [-5.6, -3.27, 11.513], [-3.816, -0.023, 11.466], [-1.901, 3.232, 11.512], [-1.856, 9.815, 11.467], [-3.825, 2.102, 12.413], [-1.819, 5.518, 12.469], [-7.514, 2.259, 12.415], [-1.874, -1.089, 11.983], [-7.622, -4.342, 12.467], [-5.566, -1.189, 12.464], [-5.536, 5.375, 12.418], [-5.706, 1.012, 12.854], [-3.651, 4.291, 12.854], [-1.932, 7.736, 12.797], [-3.588, -2.196, 12.798], [-1.977, 0.951, 12.795], [-7.505, -2.17, 12.83], [-7.522, 4.434, 12.854], [-4.951, 12.491, 14.617], [-7.045, 11.77, 14.751], [-5.348, 10.338, 14.628], [-3.75, 8.661, 14.4], [-7.616, 9.529, 14.716], [-5.987, 8.082, 14.822], [-4.408, 6.437, 14.629], [-11.955, 8.126, 14.719], [-9.841, 8.809, 14.704], [-8.085, 7.356, 14.703], [-6.473, 5.706, 14.616], [-6.679, 14.004, 14.747], [-10.22, 6.562, 14.701], [-8.572, 5.07, 14.72], [-6.916, 3.453, 14.747], [-10.643, 4.383, 14.821], [-9.004, 2.702, 14.633], [-9.214, 11.032, 14.617], [-9.635, 0.513, 14.82], [-6.206, 12.722, 16.501], [-8.391, 12.0, 16.502], [-6.676, 10.486, 16.493], [-5.003, 8.99, 16.473], [-8.904, 9.789, 16.468], [-7.231, 8.292, 16.524], [-5.57, 6.716, 16.503], [-5.754, 14.964, 16.492], [-11.082, 9.08, 16.525], [-9.384, 7.574, 16.523], [-7.703, 6.054, 16.468], [-6.047, 4.502, 16.501], [-11.542, 6.879, 16.469], [-9.838, 5.351, 16.524], [-8.213, 3.772, 16.492], [-4.527, 11.202, 16.503], [-10.346, 3.075, 16.473], [-8.67, 1.553, 16.504], [-3.416, 7.408, 16.473], [-4.941, 12.421, 18.292], [-7.114, 11.737, 18.292], [-5.435, 10.197, 18.292], [-3.756, 8.658, 18.292], [-7.608, 9.513, 18.292], [-5.929, 7.973, 18.292], [-4.25, 6.434, 18.292], [-11.954, 8.144, 18.292], [-9.781, 8.828, 18.292], [-8.102, 7.289, 18.292], [-6.423, 5.749, 18.292], [-6.62, 13.961, 18.292], [-10.275, 6.605, 18.292], [-8.596, 5.065, 18.292], [-6.917, 3.525, 18.292], [-10.769, 4.381, 18.292], [-9.09, 2.841, 18.292], [-9.287, 11.052, 18.292], [-9.583, 0.617, 18.292], [-6.225, 12.706, 20.077], [-8.398, 12.022, 20.077], [-6.719, 10.482, 20.077], [-5.04, 8.943, 20.077], [-8.892, 9.798, 20.077], [-7.213, 8.258, 20.077], [-5.534, 6.719, 20.077], [-5.732, 14.93, 20.077], [-11.065, 9.114, 20.077], [-9.386, 7.574, 20.077], [-7.707, 6.034, 20.077], [-6.028, 4.495, 20.077], [-11.559, 6.89, 20.077], [-9.88, 5.35, 20.077], [-8.201, 3.81, 20.077], [-4.546, 11.166, 20.077], [-10.374, 3.126, 20.077], [-8.694, 1.587, 20.077], [-3.361, 7.403, 20.077]]}, "structure_relaxed_by_DFT": {"cell_angstrom": [[-1.877, 9.751, 0.0], [-7.506, -6.501, 0.0], [0.0, 0.0, 25.577]], "elements": ["Si", "Si", "Si", "Si", "Si", "Si", "Si", "Co", "Co", "Co", "Co", "Co", "Co", "Co", "Si", "Si", "Si", "Si", "Si", "Si", "Si", "Si", "Si", "Si", "Si", "Si", "Si", "Si", "Co", "Co", "Co", "Co", "Co", "Co", "Co", "Si", "Si", "Si", "Si", "Si", "Si", "Si", "Si", "Si", "Si", "Si", "Si", "Si", "Si", "Co", "Co", "Co", "Co", "Co", "Co", "Co", "Si", "Si", "Si", "Si", "Si", "Si", "Si", "Be", "Be", "Be", "Be", "Be", "Be", "Be", "Be", "Be", "Be", "Be", "Be", "Be", "Be", "Be", "Be", "Be", "Be", "Be", "Be", "Be", "Be", "Be", "Be", "Be", "Be", "Be", "Be", "Be", "Be", "Be", "Be", "Be", "Be", "Be", "Be", "Be", "Be", "Be", "Be", "Be", "Be", "Be", "Be", "Be", "Be", "Be", "Be", "Be", "Be", "Be", "Be", "Be", "Be", "Be", "Be", "Be", "Be", "Be", "Be", "Be", "Be", "Be", "Be", "Be", "Be", "Be", "Be", "Be", "Be", "Be", "Be", "Be", "Be", "Be", "Be"], "positions_angstrom": [[-3.748, 2.173, 5.5], [-1.872, 5.423, 5.5], [-7.501, 2.173, 5.5], [-1.872, -1.078, 5.5], [-7.501, -4.328, 5.5], [-5.625, -1.078, 5.5], [-5.625, 5.423, 5.5], [-5.623, 1.09, 6.154], [-3.746, 4.341, 6.154], [-1.869, 7.591, 6.154], [-3.746, -2.16, 6.154], [-1.869, 1.09, 6.154], [-7.499, -2.16, 6.154], [-7.499, 4.341, 6.154], [-7.498, 0.007, 6.939], [-5.622, 3.257, 6.939], [-3.745, 6.508, 6.939], [-5.622, -3.243, 6.939], [-3.745, 0.007, 6.939], [-1.869, 3.257, 6.939], [-7.498, -6.494, 6.939], [-5.63, 1.084, 8.44], [-3.753, 4.334, 8.44], [-1.876, 7.584, 8.44], [-3.753, -2.167, 8.44], [-1.876, 1.084, 8.44], [-7.506, -2.167, 8.44], [-7.506, 4.334, 8.44], [-7.506, 0.0, 9.237], [-5.63, 3.25, 9.237], [-3.753, 6.501, 9.237], [-5.63, -3.25, 9.237], [-3.753, 0.0, 9.237], [-1.877, 3.25, 9.237], [0.0, 0.0, 9.237], [-3.762, 2.159, 10.013], [-1.864, 5.423, 10.021], [-7.508, 2.18, 10.014], [-1.876, -1.083, 9.849], [-7.516, -4.326, 10.021], [-5.63, -1.096, 10.021], [-5.617, 5.414, 10.014], [-7.504, 0.022, 11.505], [-5.629, 3.251, 11.483], [-3.712, 6.46, 11.465], [-5.61, -3.263, 11.505], [-3.808, -0.013, 11.465], [-1.895, 3.242, 11.505], [-1.857, 9.807, 11.466], [-3.825, 2.12, 12.419], [-1.83, 5.498, 12.471], [-7.509, 2.252, 12.421], [-1.874, -1.081, 12.039], [-7.596, -4.334, 12.468], [-5.581, -1.164, 12.468], [-5.551, 5.379, 12.421], [-5.699, 1.024, 12.868], [-3.667, 4.302, 12.868], [-1.915, 7.705, 12.814], [-3.625, -2.191, 12.814], [-1.96, 0.991, 12.814], [-7.505, -2.166, 12.851], [-7.518, 4.423, 12.868], [-4.936, 12.458, 14.636], [-7.062, 11.777, 14.782], [-5.395, 10.307, 14.666], [-3.754, 8.66, 14.476], [-7.633, 9.528, 14.733], [-5.986, 8.067, 14.863], [-4.358, 6.414, 14.661], [-11.945, 8.118, 14.735], [-9.847, 8.807, 14.732], [-8.087, 7.365, 14.73], [-6.45, 5.736, 14.638], [-6.675, 13.988, 14.779], [-10.214, 6.561, 14.729], [-8.57, 5.086, 14.735], [-6.908, 3.466, 14.778], [-10.659, 4.39, 14.864], [-9.014, 2.759, 14.666], [-9.256, 11.038, 14.637], [-9.629, 0.524, 14.86], [-6.202, 12.716, 16.537], [-8.4, 12.003, 16.537], [-6.689, 10.481, 16.523], [-5.003, 8.99, 16.508], [-8.911, 9.793, 16.494], [-7.236, 8.29, 16.56], [-5.558, 6.711, 16.532], [-5.74, 14.958, 16.523], [-11.075, 9.081, 16.56], [-9.383, 7.577, 16.551], [-7.7, 6.06, 16.495], [-6.042, 4.511, 16.537], [-11.538, 6.877, 16.494], [-9.84, 5.36, 16.56], [-8.216, 3.79, 16.523], [-4.539, 11.197, 16.534], [-10.35, 3.076, 16.508], [-8.671, 1.57, 16.533], [-3.415, 7.412, 16.507], [-4.939, 12.423, 18.331], [-7.112, 11.739, 18.331], [-5.433, 10.199, 18.331], [-3.754, 8.66, 18.331], [-7.606, 9.515, 18.331], [-5.927, 7.975, 18.331], [-4.248, 6.436, 18.331], [-11.952, 8.146, 18.331], [-9.779, 8.83, 18.331], [-8.1, 7.291, 18.331], [-6.421, 5.751, 18.331], [-6.618, 13.963, 18.331], [-10.273, 6.607, 18.331], [-8.594, 5.067, 18.331], [-6.915, 3.527, 18.331], [-10.766, 4.383, 18.331], [-9.088, 2.843, 18.331], [-9.285, 11.054, 18.331], [-9.581, 0.619, 18.331], [-6.223, 12.708, 20.116], [-8.396, 12.024, 20.116], [-6.717, 10.484, 20.116], [-5.038, 8.945, 20.116], [-8.89, 9.8, 20.116], [-7.211, 8.26, 20.116], [-5.532, 6.721, 20.116], [-5.729, 14.932, 20.116], [-11.063, 9.116, 20.116], [-9.384, 7.576, 20.116], [-7.705, 6.036, 20.116], [-6.026, 4.497, 20.116], [-11.557, 6.892, 20.116], [-9.878, 5.352, 20.116], [-8.199, 3.812, 20.116], [-4.544, 11.168, 20.116], [-10.371, 3.128, 20.116], [-8.692, 1.589, 20.116], [-3.359, 7.405, 20.116]]}, "run_times": ["search of a film's placings with PET-MAD (139 atoms): 119 s on 16 vCPUs (AMD EPYC).", "r²SCAN+rVV10 relaxation of a slab, 5 runs (63 to 139 atoms): 53 to 295 s each on 16 vCPUs (AMD EPYC, Intel Xeon)."]}